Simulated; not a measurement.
{"series": "Responses to fields and strains: Hf0.5Zr0.5O2 with n Sr on cation sites and n anion vacancies, in a cell of 32 formula units, stress-free", "what_changes": "the number n", "about": "These values are gathered from the members' own records, and the series may have further members that aren't given here. A pair of members is compared in the methods that have both. The methods disagree on it if two put it in opposite orders, each by more than any stated margin, and it's otherwise too close to tell if one is within that margin. Signs are counted likewise. A percentage is null where the mean size is within the margin. Agreement between methods doesn't show that they're right.", "quantities": [{"quantity": "the polar phase's mean static permittivity", "methods_and_checks": ["DFT, for one domain at 0 K, from structures that the learned potential PET-MAD proposed. Each functional has its own relaxations. Against measurements, the static permittivity of stress-free cells in r²SCAN+rVV10 had errors of −31 to +145% (8 values) in HfO2 and its alloys and −11 to +27% (6 values) in ZrO2 and its alloys."], "members": [{"member": "n = 0 (Hf16Zr16O64)", "r²SCAN+rVV10": 22.9, "r²SCAN": 23.6, "PBEsol": 24.2, "LDA": 22.7, "HSE06": 22.7}, {"member": "n = 1 (Zr16Hf15SrO63)", "r²SCAN+rVV10": 23.1, "r²SCAN": 23.9, "PBEsol": 24.5, "LDA": 23.0, "HSE06": 23.0}, {"member": "n = 2 (Hf15Zr15Sr2O62)", "r²SCAN+rVV10": 23.2, "r²SCAN": 24.1, "PBEsol": 24.5, "LDA": 23.1, "HSE06": 23.4}, {"member": "n = 3 (Zr15Hf14Sr3O61)", "r²SCAN+rVV10": 24.5, "r²SCAN": 25.1, "PBEsol": 25.5, "LDA": 25.1, "HSE06": 24.3}], "agreement": {"margin": 0.2, "all methods": {"on_each_member's_sign": {"agree": 4, "disagree": 0}, "on_each_pair's_order": {"agree": 4, "disagree": 0, "too_close_to_tell": 2}}, "r²SCAN against r²SCAN+rVV10": {"on_each_member's_sign": {"agree": 4, "disagree": 0}, "on_each_pair's_order": {"agree": 4, "disagree": 0, "too_close_to_tell": 2}, "mean_difference": 0.75, "mean_absolute_difference_as_percent_of_the_mean_size": 3.2, "mean_absolute_difference_in_changes_between_members_as_percent_of_their_mean_size": 20.4}, "PBEsol against r²SCAN+rVV10": {"on_each_member's_sign": {"agree": 4, "disagree": 0}, "on_each_pair's_order": {"agree": 4, "disagree": 0, "too_close_to_tell": 2}, "mean_difference": 1.25, "mean_absolute_difference_as_percent_of_the_mean_size": 5.3, "mean_absolute_difference_in_changes_between_members_as_percent_of_their_mean_size": 24.5}, "LDA against r²SCAN+rVV10": {"on_each_member's_sign": {"agree": 4, "disagree": 0}, "on_each_pair's_order": {"agree": 4, "disagree": 0, "too_close_to_tell": 2}, "mean_difference": 0.05, "mean_absolute_difference_as_percent_of_the_mean_size": 1.1, "mean_absolute_difference_in_changes_between_members_as_percent_of_their_mean_size": 49.0}, "HSE06 against r²SCAN+rVV10": {"on_each_member's_sign": {"agree": 4, "disagree": 0}, "on_each_pair's_order": {"agree": 4, "disagree": 0, "too_close_to_tell": 2}, "mean_difference": -0.075, "mean_absolute_difference_as_percent_of_the_mean_size": 0.7, "mean_absolute_difference_in_changes_between_members_as_percent_of_their_mean_size": 26.5}}}, {"quantity": "the polar phase's e33, in C/m²", "methods_and_checks": ["DFT, for one domain at 0 K, from structures that the learned potential PET-MAD proposed. Each functional has its own relaxations. Signs are for an axis along the polarisation, as counted from the fluorite structure. This quantity wasn't checked against measurements in HfO2 or ZrO2."], "members": [{"member": "n = 0 (Hf16Zr16O64)", "r²SCAN+rVV10": -1.52, "r²SCAN": -1.37, "PBEsol": -1.44, "LDA": -1.61, "HSE06": -1.35}, {"member": "n = 1 (Zr16Hf15SrO63)", "r²SCAN+rVV10": -1.49, "r²SCAN": -1.32, "PBEsol": -1.39, "LDA": -1.6, "HSE06": -1.27}, {"member": "n = 2 (Hf15Zr15Sr2O62)", "r²SCAN": -1.29, "PBEsol": -1.36, "LDA": -1.59, "HSE06": -1.22}, {"member": "n = 3 (Zr15Hf14Sr3O61)", "r²SCAN": -1.16, "PBEsol": -1.13, "LDA": -1.21, "HSE06": -1.1}]}, {"quantity": "the polar phase's d33 with its plane clamped, in pm/V", "methods_and_checks": ["DFT, for one domain at 0 K, from structures that the learned potential PET-MAD proposed. Each functional has its own relaxations. Signs are for an axis along the polarisation, as counted from the fluorite structure. This quantity wasn't checked against measurements in HfO2 or ZrO2."], "members": [{"member": "n = 0 (Hf16Zr16O64)", "r²SCAN+rVV10": -3.88, "r²SCAN": -3.48, "PBEsol": -3.82, "LDA": -4.16, "HSE06": -3.32}, {"member": "n = 1 (Zr16Hf15SrO63)", "r²SCAN+rVV10": -4.02, "r²SCAN": -3.53, "PBEsol": -3.88, "LDA": -4.33, "HSE06": -3.28}, {"member": "n = 2 (Hf15Zr15Sr2O62)", "r²SCAN": -3.72, "PBEsol": -4.04, "LDA": -4.55, "HSE06": -3.42}, {"member": "n = 3 (Zr15Hf14Sr3O61)", "r²SCAN": -3.63, "PBEsol": -3.63, "LDA": -3.65, "HSE06": -3.44}]}, {"quantity": "the tetragonal phase's mean static permittivity", "methods_and_checks": ["DFT, for one domain at 0 K, from structures that the learned potential PET-MAD proposed. Each functional has its own relaxations. Against measurements, the static permittivity of stress-free cells in r²SCAN+rVV10 had errors of −31 to +145% (8 values) in HfO2 and its alloys and −11 to +27% (6 values) in ZrO2 and its alloys."], "members": [{"member": "n = 0 (Hf16Zr16O64)", "r²SCAN+rVV10": 60.2, "r²SCAN": 77.3, "PBEsol": 63.4, "LDA": 46.2, "HSE06": 62.9}, {"member": "n = 1 (Zr16Hf15SrO63)", "note": "In r²SCAN+rVV10, r²SCAN and HSE06 the tetragonal cell has distorted with the cell's own period, and only 33 to 59% of the Hf and Zr that could have eight bonds keep them. That can halve its permittivity. The other methods are in a less distorted form. The tetragonal phase's atoms moved further after its cell was relaxed, which leaves a stress of 1.2 GPa in r²SCAN+rVV10.", "r²SCAN+rVV10": 37.4, "r²SCAN": 32.7, "PBEsol": 66.2, "LDA": 50.4, "HSE06": 31.5}, {"member": "n = 2 (Hf15Zr15Sr2O62)", "note": "In every method the tetragonal cell has distorted with the cell's own period, and only 36 to 44% of the Hf and Zr that could have eight bonds keep them. That can halve its permittivity.", "r²SCAN+rVV10": 32.2, "r²SCAN": 32.6, "PBEsol": 33.9, "LDA": 34.2, "HSE06": 31.2}, {"member": "n = 3 (Zr15Hf14Sr3O61)", "note": "In r²SCAN+rVV10 it's nearer to the cubic phase than to the tetragonal one. In every method the tetragonal cell has distorted with the cell's own period, and only 39 to 66% of the Hf and Zr that could have eight bonds keep them. That can halve its permittivity. In r²SCAN+rVV10 the tetragonal cell would deform if it were wholly free, so its permittivity is only that of a held cell. The other methods weren't tested for that.", "PBEsol": 36.5, "LDA": 29.7}]}, {"quantity": "the monoclinic phase's mean static permittivity", "methods_and_checks": ["DFT, for one domain at 0 K, from structures that the learned potential PET-MAD proposed. Each functional has its own relaxations. Against measurements, the static permittivity of stress-free cells in r²SCAN+rVV10 had errors of −31 to +145% (8 values) in HfO2 and its alloys and −11 to +27% (6 values) in ZrO2 and its alloys."], "members": [{"member": "n = 0 (Hf16Zr16O64)", "r²SCAN+rVV10": 18.5, "r²SCAN": 18.8, "PBEsol": 19.4, "LDA": 18.5, "HSE06": 18.1}, {"member": "n = 1 (Zr16Hf15SrO63)", "r²SCAN+rVV10": 18.6, "r²SCAN": 19.1, "PBEsol": 19.6, "LDA": 18.5, "HSE06": 18.3}, {"member": "n = 2 (Hf15Zr15Sr2O62)", "r²SCAN+rVV10": 18.6, "r²SCAN": 19.1, "PBEsol": 19.5, "LDA": 18.4, "HSE06": 18.4}, {"member": "n = 3 (Zr15Hf14Sr3O61)", "r²SCAN+rVV10": 19.8, "r²SCAN": 19.6, "PBEsol": 20.0, "LDA": 19.1, "HSE06": 18.9}], "agreement": {"margin": 0.2, "all methods": {"on_each_member's_sign": {"agree": 4, "disagree": 0}, "on_each_pair's_order": {"agree": 3, "disagree": 0, "too_close_to_tell": 3}}, "r²SCAN against r²SCAN+rVV10": {"on_each_member's_sign": {"agree": 4, "disagree": 0}, "on_each_pair's_order": {"agree": 3, "disagree": 0, "too_close_to_tell": 3}, "mean_difference": 0.275, "mean_absolute_difference_as_percent_of_the_mean_size": 2.0, "mean_absolute_difference_in_changes_between_members_as_percent_of_their_mean_size": 59.0}, "PBEsol against r²SCAN+rVV10": {"on_each_member's_sign": {"agree": 4, "disagree": 0}, "on_each_pair's_order": {"agree": 3, "disagree": 0, "too_close_to_tell": 3}, "mean_difference": 0.75, "mean_absolute_difference_as_percent_of_the_mean_size": 4.0, "mean_absolute_difference_in_changes_between_members_as_percent_of_their_mean_size": 61.5}, "LDA against r²SCAN+rVV10": {"on_each_member's_sign": {"agree": 4, "disagree": 0}, "on_each_pair's_order": {"agree": 3, "disagree": 0, "too_close_to_tell": 3}, "mean_difference": -0.25, "mean_absolute_difference_as_percent_of_the_mean_size": 1.3, "mean_absolute_difference_in_changes_between_members_as_percent_of_their_mean_size": 56.4}, "HSE06 against r²SCAN+rVV10": {"on_each_member's_sign": {"agree": 4, "disagree": 0}, "on_each_pair's_order": {"agree": 3, "disagree": 0, "too_close_to_tell": 3}, "mean_difference": -0.45, "mean_absolute_difference_as_percent_of_the_mean_size": 2.4, "mean_absolute_difference_in_changes_between_members_as_percent_of_their_mean_size": 56.4}}}]}